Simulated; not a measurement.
{"formula": "K4BeP2", "space_group": "R-3m", "property": "point defect", "of": {"defect": "C on P's site"}, "method": {"name": "HSE06 supercell at one k-point, with the atoms held where r²SCAN+rVV10 left them after a search in PBEsol, and corrected for its size", "program": "VASP 6.6.1, with our DFT code for the band gap and the permittivities, and pydefect 0.10.1 for the correction", "known_error": "Only two deep acceptors' levels were checked, which were 0.06 and 0.13 eV deeper than measured; it binds localised holes less deeply than our study in r²SCAN, by up to 2 eV in the widest gaps."}, "notes": ["Charges from +1 to −1 were calculated, in a supercell of 56 atoms whose images lie 11.1 Å apart. There, at one mean-value k-point, away from Γ, VASP relaxed nine defect structures with PBEsol, and then, with r²SCAN+rVV10, the best at each charge that the defect held. A relaxation stops, often at its first step in the second functional, once it is predicted to gain under 4 meV more in the first or 8 meV in the second, and that gain is counted. One that runs out of steps may have up to 50 meV left. The size correction (after Kumagai and Oba) uses a static permittivity of 6.4 to 10.0 by axis.", "Each charge's spin was chosen at a k-point that splits degenerate levels, and in PBEsol unless another came close there, so a higher one may be the true one. Only the nearest neighbours are listed, so longer bonds may be left out.", "The remaining notes are on the crystal's structure and ground state.", "The gap in r²SCAN+rVV10 is typically 20 to 30% too narrow, by our tests."], "values": {"host_band_gap_eV": 1.89, "stable_charges": [1, 0, -1], "transition_levels": [{"charges": "+1/0", "above_valence_band_eV": 0.64, "below_conduction_band_eV": 1.24}, {"charges": "0/-1", "above_valence_band_eV": 1.74, "below_conduction_band_eV": 0.15}]}, "structure": {"cell": {"a": 5.529, "c": 25.056}, "sites": [["K", "6c", 0, 0, 0.2085], ["K", "6c", 0, 0, 0.3761], ["Be", "3a", 0, 0, 0], ["P", "6c", 0, 0, 0.0791]], "relaxed_in": "r²SCAN+rVV10", "starting_structure": "a measured one from the Crystallography Open Database"}, "ground_state": {"method": "r²SCAN+rVV10", "program": "our DFT code", "energy_above_hull_meV_per_atom": 0, "magnetic_order": "none"}, "notes_on_the_results": {"notes": ["VASP then ran HSE06 on four of the defect's structures and on the perfect cell, with the atoms held. Those are the states that were stable in r²SCAN or might become so, and the hybrid hasn't tested any other charge. The valence-band top is the perfect cell's highest level, moved by r²SCAN's step from its k-point to the true top, and the gap of 1.9 eV is HSE06's by our DFT code.", "As the Fermi level rises through the gap, the defect's charge goes from +1 to 0, then −1. (+1/0) lies 0.64 eV above the valence-band top and 1.24 eV below the conduction-band bottom. (0/−1) lies 1.74 eV above the valence-band top and 0.15 eV below the conduction-band bottom.", "Counting from the valence-band top, the study from r²SCAN+rVV10's energies, in the same gap, has (+1/0) unsettled at 0.42 eV; (0/−1) at 1.83 eV. That study's energy at a charge of 0 isn't plain r²SCAN's, whose self-interaction tends to spread a carrier. The trapped hole's energy is taken from its orbital, as calculated in the same structure without that carrier.", "At a charge of −1, it has 1 Be at 1.63 Å, where P had 1 Be at 1.98 Å. At a charge of 0, with one unpaired electron and 67% of the atoms' spin on one C, it has 1 Be at 1.66 Å, where P had 1 Be at 1.98 Å. At a charge of +1, with two unpaired electrons and 70% of the atoms' spin on one C, it has 1 Be at 1.67 Å, where P had 1 Be at 1.98 Å.", "With self-interaction taken out, the study in r²SCAN traps a hole 1.83 eV from the valence-band top, at a charge of 0. Methods can differ by half an eV or more on such a carrier, even on one structure."]}, "run_times": {"this_property": ["Our DFT code, r²SCAN single point, 2 runs (7 atoms): 3 s (49 k-points) and 6 s (196 k-points) on 4 vCPUs (AMD EPYC).", "Our DFT code, r²SCAN single point with band energies, 2 runs (7 atoms, 49 k-points): 3 s (bands at 9 k-points) and 7 s (bands at 36 k-points) on 4 vCPUs (AMD EPYC).", "Our DFT code, HSE06 single point with band energies (7 atoms, 49 k-points, bands at 1 k-point): 20 s on 16 vCPUs (Intel Xeon).", "Our DFT code, r²SCAN single point with band energies (7 atoms, 108 k-points, bands at 4 k-points): 5 s on 4 vCPUs (Intel Xeon).", "Our DFT code, r²SCAN DFPT Γ-point phonons, permittivity and Born charges with their ground state (7 atoms, 108 k-points, further k-points of its own for the field's response): 24 s on 16 vCPUs (Intel Xeon).", "pydefect, finite-size charge corrections, 16 runs: 1 to 3 s each on 4 vCPUs, summing to 36 s.", "Its runs, timed or not, include those on the perfect crystal, and the semilocal search for the defect's structures."]}}